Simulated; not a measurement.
{"formula": "Y3CuSiS7", "space_group": "P6_3", "property": "point defect", "of": {"defect": "F on S's site", "site": ["S", "6c", 0.1072, 0.5835, 0.7375]}, "method": {"name": "HSE06 supercell at one k-point, with the atoms held where r²SCAN left them after a search in PBEsol, and corrected for its size", "program": "VASP 6.6.1, with our DFT code for the band gap and the permittivities, and pydefect 0.10.1 for the correction"}, "notes": ["Only the nearest neighbours are listed, so longer bonds may be left out.", "The remaining notes are on the crystal's structure and ground state.", "r²SCAN puts Cu's and Ag's filled d levels too high, so such a compound's gap is typically 0.6 to 1.1 eV too narrow, and can close."], "caution": "Some of these results are doubtful; see the notes after them.", "values": {"host_band_gap_eV": 2.75, "stable_charges": [1, -1], "transition_levels": [{"charges": "+1/-1", "above_valence_band_eV": 2.15, "below_conduction_band_eV": 0.6}]}, "structure": {"cell": {"a": 9.887, "c": 5.704}, "sites": [["Y", "6c", 0.1291, 0.3574, 0], ["Cu", "2a", 0, 0, 0.4558], ["Si", "2b", "1/3", "2/3", 0.5892], ["S", "2b", "1/3", "2/3", 0.2209], ["S", "6c", 0.0941, 0.2565, 0.4713], ["S", "6c", 0.1072, 0.5835, 0.7375]], "relaxed_in": "r²SCAN", "starting_structure": "a calculated one from the Materials Project"}, "ground_state": {"method": "r²SCAN", "program": "our DFT code", "energy_above_hull_meV_per_atom": 0, "magnetic_order": "none"}, "notes_on_the_results": {"notes": ["Charges from +1 to −1 were calculated, in a supercell of 48 atoms whose images lie 9.9 Å apart. There, at one mean-value k-point, away from Γ, VASP relaxed 13 defect structures with PBEsol, and then, with r²SCAN, the best at each charge that the defect held. A relaxation stops, often at its first step in the second functional, once it is predicted to gain under 4 meV more in the first or 8 meV in the second, and that gain is counted. One that runs out of steps may have up to 50 meV left. The size correction (after Kumagai and Oba) uses a static permittivity of 14.5 to 17.0 by axis. Of three sites it is on the one that is lowest at a charge of +1, by 0.11 and 0.61 eV in PBEsol. Its other charges were started only there, and on another site its levels may differ.", "VASP then ran HSE06 on three of the defect's structures and on the perfect cell, with the atoms held. Those are the states that were stable in r²SCAN or might become so, and the hybrid hasn't tested any other charge. The valence-band top is the perfect cell's highest level, moved by r²SCAN's step from its k-point to the true top, and the gap of 2.7 eV is HSE06's by our DFT code.", "As the Fermi level rises through the gap, the defect's charge goes from +1 to −1. (+1/−1) lies 2.15 eV above the valence-band top and 0.60 eV below the conduction-band bottom. It takes more than one electron at once (negative U), and there the charge 0 lies 0.55 eV higher by a hydrogen-like estimate.", "Counting from the valence-band top, the study from r²SCAN's energies, in the same gap, has (+1/−1) at 2.14 eV.", "At a charge of +1, it has 1 Si at 1.69 Å and 2 Y at 2.72 to 3.07 Å, where S had 1 Si at 2.13 Å and 3 Y at 2.79 to 3.00 Å (of which 1 Y is now 3.66 Å away), and lies 0.6 Å off the site. At a charge of −1, it has 2 Y at 2.16 to 2.25 Å, where S had 1 Si at 2.13 Å and 3 Y at 2.79 to 3.00 Å (of which 2 Y are now 3.58 to 4.45 Å away and 1 Si is now 3.28 Å away), and lies 1.8 Å off the site.", "HSE06 often makes so wide a gap too narrow, by a few tenths of an eV or, in the widest, by over 2 eV, so levels may lie further from one edge or both than is given, and one just inside the true gap may be missed."], "on_the_method": {"known_error": "Twenty donors' levels were 0.13 eV from measured ones on average, but the eight deeper than 0.1 eV were 0.3 off and the worst 1.2."}}, "run_times": {"this_property": ["Our DFT code, r²SCAN single point (24 atoms, 36 k-points): 24 s on 4 vCPUs (Intel Xeon).", "Our DFT code, HSE06 single point with band energies (24 atoms, 36 k-points, bands at 2 k-points): 3.7 min on 16 vCPUs (Intel Xeon).", "Our DFT code, r²SCAN single point with band energies (24 atoms, 45 k-points, bands at 4 k-points): 35 s on 4 vCPUs (Intel Xeon).", "Our DFT code, r²SCAN DFPT Γ-point phonons, permittivity and Born charges with their ground state (24 atoms, 45 k-points, further k-points of its own for the field's response): 1.9 min on 16 vCPUs (AMD EPYC).", "pydefect, finite-size charge corrections, 14 runs: 1 to 4 s each on 4 vCPUs (AMD EPYC), summing to 38 s.", "Its runs, timed or not, include those on the perfect crystal, and the semilocal search for the defect's structures."]}}